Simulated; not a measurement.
{"formula": "CaHf2Pd3", "space_group": "P4/mmm", "property": "orbital make-up of the electronic states", "method": {"name": "r²SCAN, with Löwdin's projections of the states", "program": "our DFT code", "known_error": "In our tests on 61 crystals, our DFT code and VASP agreed within 0.05 eV on a centre and 1 point on a share nine times in ten, but another choice of orbitals often changes a share by 10 to 60% of itself, and typically moves a centre by 0.1 eV, or by 0.3 for an early metal's d and 0.7 for a metal's p."}, "notes": ["Our DFT code projects the states on free atoms' orbitals, made orthogonal by Löwdin's method, and our own script averages over energy, so counts and shares are approximate.", "A shell's centre is the mean energy of the middle 80% of its filled states, over all its element's atoms, and its marks are the means around their 10% and 90% points. Its count includes its share of the bonds, so a formally empty shell has one too.", "Energies are from the Fermi level, and states are counted down to −12 eV, or −17 for Hf 5d. A shell may have gaps between its marks, so its centre is a mean and needn't be a level. Weight in a distant band can pull a mark far out, and the centre too.", "Densities of states are of both spins, and are converged to about 5%, except beside narrow peaks and in dips. Those at the Fermi level are averaged over about 0.1 eV, so beside a steep edge they take in its tail.", "The rest of the states lies in shells that aren't named, such as most elements' outer s, or in no orbital, as between the atoms. Most metals' empty p shells aren't projected on, so their neighbours' counts and shares take in part of that weight.", "The empty d shell of Ca is projected on for the shares, and not for the counts.", "The d shell of Ca is wide enough to take in part of the neighbours' states, so its weight at the Fermi level can be too high.", "These states are calculated without spin–orbit coupling, which would split Hf 5d."], "structure": {"cell": {"a": 3.369, "c": 10.428}, "sites": [["Ca", "1a", 0, 0, 0], ["Hf", "2g", 0, 0, 0.3405], ["Pd", "1d", 0.5, 0.5, 0.5], ["Pd", "2h", 0.5, 0.5, 0.2115]], "relaxed_in": "r²SCAN", "starting_structure": "a calculated one from the Alexandria database"}, "values": {"filled_shells": {"Hf 5d": {"electrons_per_atom": 2.9, "centre_eV": -2.87, "lower_mark_eV": -5.1, "upper_mark_eV": -0.3}, "Pd 4d": {"electrons_per_atom": 9.2, "centre_eV": -3.81, "lower_mark_eV": -4.9, "upper_mark_eV": -2.5}}, "states_at_the_fermi_level_per_eV_per_atom": 0.62, "mean_states_per_eV_per_atom_in_ranges_from_the_fermi_level": {"−1.5 to 0 eV": 0.52, "−0.3 to 0 eV": 0.61, "0 to 0.3 eV": 0.6, "0 to 1.5 eV": 0.75}, "shares_at_the_fermi_level_percent": {"Hf 5d": 48, "Pd 4d": 14, "Ca 3d": 13, "the rest": 24}, "states_at_the_fermi_level_per_eV_per_atom_of_its_element": {"Ca 3d": 0.5, "Hf 5d": 0.88, "Pd 4d": 0.18}}, "ground_state": {"method": "r²SCAN", "program": "our DFT code", "energy_above_hull_meV_per_atom": 18, "magnetic_order": "none"}, "notes_on_the_results": {"notes": ["Within 1.5 eV of the Fermi level the density of states, per eV and atom and averaged over about 0.1 eV, is highest (0.98) at +0.40 eV. Within 1.5 eV of the Fermi level it is lowest (0.38) at −1.10 eV."]}, "run_times": {"this_property": ["Our DFT code, r²SCAN single point with density of states, 2 runs (6 atoms, 484 k-points, 2,527-point k-mesh for the density of states): 26 to 42 s each on 4 vCPUs (AMD EPYC).", "Of these, the runs added for the analysis of the shells (methods run: r²SCAN) used 1.7 vCPU-minutes.", "Of these, the runs added for the analysis of the Fermi level (methods run: r²SCAN) used 2.8 vCPU-minutes.", "A calculation may also rest on runs that weren't added for it."]}}